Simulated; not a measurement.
{"formula": "FeAs2O6", "space_group": "C2/m", "property": "magnetic ordering temperature, exchange couplings and magnons", "method": {"name": "r²SCAN+U (U = 2.5 eV on Fe) fit to collinear orders' energies, with a classical Monte Carlo", "program": "The DFT code and UppASD 6.0.2", "known_error": "On oxides and fluorides with a U it was mostly too low, and came within a quarter of the measured ordering temperature for 7 of 9 in our first test but only 1 of 11 in a second, where it gave 0.1 to 2 times the measured one, and it was far too high for a ferromagnetic iodide."}, "notes": ["The couplings are from the energies of collinear orders, with the relaxed crystal held. 15 runs were made, in cells of up to 36 atoms. The k-meshes have 30 to 60 points.", "The Curie–Weiss temperature is much rougher than an ordering temperature, and can have the wrong sign where couplings compete.", "A coupling's neighbours are the number of such pairs that an atom of its first site has, on average.", "With the same couplings, quantum spins S would have mean-field and Curie–Weiss temperatures (S + 1)/S times as large as these classical ones.", "With a U the couplings and magnons may still be too strong. Classical spins order too low, which can hide that in the temperature.", "The remaining notes are on the crystal's structure and ground state.", "In our tests on oxides, the gap in r²SCAN with a U missed measured ones by 0.5 eV on average, and was about as often too wide as too narrow.", "r²SCAN+U can choose the wrong magnetic order, or give one to a crystal that really has none.", "With a U, an order of the d orbitals can distort a crystal far more than it really does."], "caution": "Some of these results are doubtful; see the notes after them.", "structure": {"cell": {"a": 4.809, "b": 8.278, "c": 4.603, "beta": 90.14}, "sites": [["Fe", "2a", 0, 0, 0], ["As", "4h", 0, 0.3331, 0.5], ["O", "4i", 0.3658, 0, 0.2795], ["O", "8j", 0.1831, 0.1822, 0.7195]], "relaxed_in": "r²SCAN+U (U = 2.5 eV on Fe)", "starting_structure": "a calculated one, made by putting other elements into a structure from the Materials Project or the Crystallography Open Database and relaxing it with the learned potential PET-OMat"}, "values": {"neel_temperature_K": null, "mean_field_temperature_K": 16, "curie_weiss_temperature_K": -19, "model_keeps_the_order": true, "magnon_bandwidth_meV": 2.2, "fastest_magnon_speed_km_per_s": 1.9, "mean_spins_with_what_they_induce_μB": {"Fe": 4.0}, "chief_couplings": [{"pair": "Fe–Fe", "distance_Å": 4.6, "neighbours": 2, "spins": "opposed", "J_meV": -0.01}, {"pair": "Fe–Fe", "distance_Å": 4.79, "neighbours": 4, "spins": "parallel", "J_meV": -0.05}, {"pair": "Fe–Fe", "distance_Å": 4.81, "neighbours": 2, "spins": "parallel", "J_meV": -0.12}, {"pair": "Fe–Fe", "distance_Å": 6.64, "neighbours": 6, "spins": "opposed", "J_meV": -0.74}]}, "ground_state": {"method": "r²SCAN+U", "program": "dft", "energy_above_hull_meV_per_atom": 0, "magnetic_order": "antiferromagnetic"}, "notes_on_the_results": {"notes": ["They are fitted to E = −Σ J e·e over pairs of unit vectors, so a positive J favours parallel spins. There are 6 couplings, out to 9.2 Å, which take in those of longer bonds. Of the couplings, 1 is too small to tell from none, and taken as none. The fit has no separate term for 4 bonds within that reach. The fit misses the energies by 0.01 meV per spin, where those energies span 4.5 meV per spin.", "All of one atom's couplings add up to: Fe +4.01 meV. In such a sum each counts as positive where it favours this order. In the model, parallel spins lie 4.4 meV per spin above this order, with the structure held.", "In the model this order is stable against every small turn, so no spiral, canting or other order lies lower.", "In a classical Monte Carlo (UppASD) it orders at 10 K, against 16 K in mean field. In one direction the order has next to no stiffness, so the Monte Carlo's figure depends much on the shape of the sample that was simulated, and isn't given as a value.", "The magnons are from linear spin-wave theory without anisotropy. The long waves' speed in the slowest direction couldn't be settled.", "The remaining notes are on the crystal's structure and ground state.", "The crystal's structure is within 0.1 Å of space group P-31m.", "The crystal's relaxation began in space group P-31m with 9 atoms in the primitive cell, and didn't keep that symmetry.", "Learned potentials relaxed some other structures of this formula and put them higher, and DFT didn't calculate them, so one may still be lower."]}, "run_times": {"this_property": ["r²SCAN+U single point, 2 runs (18 atoms, 60 k-points, spin-polarised): 16 to 26 s each on 4 vCPUs (AMD EPYC).", "r²SCAN+U single point, 13 runs (36 atoms, spin-polarised): from 11 s (32 k-points) to 27 s (36 k-points) on 16 vCPUs (AMD EPYC), summing to 3.5 min.", "UppASD, classical Heisenberg Monte Carlo temperature scan with the model's ground state and spin waves (2 spins and 14 couplings per cell, supercells of some thousands of spins): 26 s on 16 vCPUs (AMD EPYC).", "Together these used 65 vCPU-minutes."]}}